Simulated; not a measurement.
{"formula": "Sc3Ni7P4", "space_group": "C2/m", "property": "plasma frequency and Fermi velocity", "method": {"name": "r²SCAN", "program": "The DFT code and BoltzTraP2 26.3.1", "known_error": "In our tests on 28 metals, its plasma frequencies missed the measured ones by 13% in the median and were mostly too high, most of all in the magnets Fe and FeSn, at 1.7 and 2.6 times the measured."}, "notes": ["BoltzTraP2 interpolated the bands from 1150 irreducible k-points. The sums over the Fermi surface are at 300 K, without spin–orbit coupling. The plasma frequency is Drude's, unscreened. All electrons are taken to have one mean free path λ, which isn't calculated. Correlations that make electrons heavier are left out.", "These are the figures of the magnetic order that is given, and can change much with that order."], "caution": "The crystal's structure or ground state is in some doubt; see the notes after the results.", "structure": {"cell": {"a": 13.897, "b": 3.653, "c": 8.552, "beta": 125.43}, "sites": [["Sc", "2a", 0, 0, 0], ["Sc", "4i", 0.3216, 0, 0.3248], ["Ni", "2c", 0, 0, 0.5], ["Ni", "4i", 0.1671, 0, 0.425], ["Ni", "4i", 0.3094, 0, 0.9756], ["Ni", "4i", 0.4897, 0, 0.7109], ["P", "4i", 0.1089, 0, 0.8235], ["P", "4i", 0.3384, 0, 0.7375]], "relaxed_in": "r²SCAN", "starting_structure": "a calculated one from the Alexandria database"}, "values": {"plasma_frequency_eV": 1.98, "rms_fermi_velocity_1e5_m_per_s": 1.83, "resistivity_times_mean_free_path_1e-16_ohm_m2": 26.2, "lowest_plasma_frequency_eV": 1.63, "highest_plasma_frequency_eV": 2.26, "resistivity_times_mean_free_path_along_best_axis_1e-16_ohm_m2": 19.9, "resistivity_times_mean_free_path_along_worst_axis_1e-16_ohm_m2": 43.0}, "ground_state": {"method": "r²SCAN", "program": "dft", "energy_above_hull_meV_per_atom": 0, "magnetic_order": "antiferromagnetic"}, "notes_on_the_results": {"notes": ["The plasma frequency is 2.26 eV along b, 1.99 at 12° from [10−1] and 1.63 at 20° from [101], with a root mean square of 1.98. On their own k-mesh, these sums have 0.56 states per eV and atom at the Fermi level.", "The resistivity times λ is 19.9 × 10⁻¹⁶ Ω m² along b, 24.4 at 8° from c and 43.0 at 8° from the normal to the bc plane, with a harmonic mean of 26.2.", "The remaining notes are on the crystal's structure and ground state.", "DFT often gives a metal weak moments that the real one lacks, so this one's may not be real."]}, "run_times": {"this_property": ["r²SCAN single point with band energies, 15 runs (28 atoms, 324 k-points, spin-polarised): from 2.0 min (bands at 65 k-points) to 3.5 min (bands at 230 k-points) on 16 vCPUs (AMD EPYC), summing to 42 min.", "BoltzTraP2, band interpolation and Boltzmann transport, 4 runs (28 atoms, 24 bands): from 4 s (65 irreducible k-points) to 12 s (1,150 irreducible k-points) on 4 vCPUs (AMD EPYC), summing to 27 s.", "Together these used 11 vCPU-hours."]}}